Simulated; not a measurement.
{"formula": "La4PdIn", "space_group": "F-43m", "property": "a calculation that gave no result", "of": {"calculation": "the Boltzmann equation for a metal", "settings": {"spin-orbit": false, "functional": "r2SCAN"}}, "method": {"name": "An attempt at harmonic phonons and their coupling to the electrons by linear response in r²SCAN, without spin–orbit coupling, and then at the Boltzmann equation", "program": "dft"}, "caution": "The crystal's structure or ground state is in some doubt; see the notes after the results.", "structure": {"cell": {"a": 14.444}, "sites": [["La", "16e", 0.1009, 0.1009, 0.1009], ["La", "24f", 0.3151, 0, 0], ["La", "24g", 0.5522, 0.25, 0.25], ["Pd", "16e", 0.8925, 0.8925, 0.8925], ["In", "16e", 0.3291, 0.3291, 0.3291]], "relaxed_in": "r²SCAN", "starting_structure": "a calculated one from the Alexandria database"}, "ground_state": {"method": "r²SCAN", "program": "dft", "energy_above_hull_meV_per_atom": 17, "magnetic_order": "ferromagnetic"}, "notes_on_the_results": {"notes": ["No value is given. The ground state has moments, which a run in PBEsol didn't keep, and this calculation is of the crystal without them. The calculation needed more memory than a run is given here. The run wasn't on the structure given, but on the one to which it relaxes again in r²SCAN without moments.", "The remaining notes are on the crystal's structure and ground state.", "DFT often gives a metal weak moments that the real one lacks, so this one's may not be real."]}, "run_times": {"this_calculation": ["r²SCAN single point (24 atoms, 16 k-points): 12 s on 4 vCPUs (Intel Xeon).", "r²SCAN single point (24 atoms, 5×5×5 k-mesh): 39 s on 16 vCPUs (Intel Xeon).", "r²SCAN relaxation (24 atoms, 4×4×4 k-mesh, 4 steps): 31 s on 16 vCPUs (Intel Xeon).", "r²SCAN DFPT electron–phonon coupling with its ground state, Boltzmann resistivity and Eliashberg equations, out of memory (24 atoms, 32 k-points, 4-point q-mesh): 7.6 h on 60 vCPUs (Intel Xeon).", "Together these used 457 vCPU-hours."]}}